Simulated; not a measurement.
{"title": "HF breaking the Si–Ge back bond of (*Ge)₂(*GeH)SiF, on Si₀.₅Ge₀.₅(100)-(2×1), with one H on each dimer atom, at site 4", "sort": "cleavage of a back bond", "process": "chemical etching, by neutral molecules or atoms in a vacuum, with no ions, light or solvent", "equation": "(*Ge)₂(*GeH)SiF + HF(g) → (*Ge)(*GeH)SiF₂ + *GeH", "notation": "A star marks an atom that is bound to the rest of the solid, a dot a dangling bond, and (g) one molecule or atom in the gas.", "surface": "Si₀.₅Ge₀.₅(100)-(2×1), with one H on each dimer atom. On the reacting Si atom, F took the place of H.", "molecules": ["HF, hydrogen fluoride"], "series": [{"series": "A molecule breaks one of a surface atom's bonds (the etchant: HF; the surface: Si₀.₅Ge₀.₅(100)-(2×1), with one H on each dimer atom; the site: 4; the bond: to *Ge (a back bond); the atom's end groups: F; the atom's bonds to the solid: 3)", "what_changes": "the proton's relay", "here": "none"}, {"series": "A molecule breaks one of a surface atom's bonds (the etchant: HF; the proton's relay: none; the surface: Si₀.₅Ge₀.₅(100)-(2×1), with one H on each dimer atom; the site: 4; the atom's end groups: F; the atom's bonds to the solid: 3; the kind of bond: one to the solid)", "what_changes": "the bond", "here": "to *Ge (a back bond)"}, {"series": "A molecule breaks one of a surface atom's bonds (the etchant: HF; the proton's relay: none; the surface: Si₀.₅Ge₀.₅(100)-(2×1), with one H on each dimer atom; the site: 4; the bond: to *Ge (a back bond); the atom's bonds to the solid: 3)", "what_changes": "the atom's end groups", "here": "F"}, {"series": "A molecule breaks one of a surface atom's bonds (the etchant: HF; the proton's relay: none; the atom's end groups: F; the atom's bonds to the solid: 3; the kind of bond: one to the solid)", "what_changes": "the surface and its site, and where an atom has unlike bonds the one that breaks", "here": "Si₀.₅Ge₀.₅(100)-(2×1), with one H on each dimer atom; site 4; (*Ge)₂(*GeH)SiF; bond to *Ge (a back bond)"}, {"series": "A molecule breaks one of a surface atom's bonds (the etchant: HF; the proton's relay: none; the surface: Si₀.₅Ge₀.₅(100)-(2×1), with one H on each dimer atom; the site: 4; the atom's end groups at first: F; the kind of bond: one to the solid; the earlier steps' gas: HF)", "what_changes": "the number of earlier steps on that atom, and where an atom has unlike bonds the one that breaks", "here": "0, (*Ge)₂(*GeH)SiF, bond to *Ge (a back bond)"}], "method": {"slab": "The slab was cut from the bulk crystal, with 7 atomic layers and an H-capped back. The lowest 2 layers and their H are held. For this record DFT relaxed all but the 32 held atoms of the slab's 80 (Ge₂₈Si₂₈H₂₃F), in a periodic cell of 11.07 by 11.07 Å at 90° (1.22 nm²) that is 25 Å high. The cell's sides and the held atoms' places were set beforehand, with our DFT code, another plane-wave PAW code.", "dft": "Plane-wave PAW DFT in VASP 6.6.1, with a cutoff of 500 eV, a 2×2 mesh of k-points shifted from Γ by 0.5 and 0.5 of a step, Gaussian smearing of 0.01 eV and a dipole correction. Each gas is one molecule in a box, at the same cutoff. The PAW datasets are VASP's F_GW_new, Ge_GW, Ge_d, H_GW and Si, whose projectors are applied in real space on slabs. Of an element's two, the one with the d shell as valence is for its atoms in the bonds that the search named, those that leave, those bound to N, O or F before the step, and a gas's. Structures were converged on r²SCAN+rVV10's own forces, to 0.03 eV/Å unless a doubt says otherwise, by our optimiser, in which a learned potential only chooses the next point. Each energy is then a single point from a fresh start, with its total moment held at a whole number. Where a closed shell on a slab had orbitals that polarise easily, or a narrow gap, a start with opposed moments was tried too, and a triplet if that won, if the gap was narrow or, in r²SCAN+rVV10, if one atom had filled and empty levels close together. A molecule with a small gap was tried at other total moments. Other methods began from r²SCAN+rVV10's moments, and on a slab kept an open shell's total. The lowest state is given, and that search can miss a lower one. The values in HSE06-D3(BJ), rev-vdW-DF2 and RPBE are such single points on r²SCAN+rVV10's structures, and not those methods' own minima or saddles. RPBE has no dispersion term, so can put a state that dispersion binds, as it does a large adsorbed molecule, far too high. Short launches in RPBE start each run, seed its spins, and print the charges of r²SCAN+rVV10's orbitals, which they then hold still. Their energies and forces, of which VASP can warn, aren't used. HSE06's exact exchange is on VASP's coarser grid (PRECFOCK = Fast), which by an estimate puts about 1% of such cases off by 0.02 to 0.05 eV, or over 10% of a small value.", "search": "Paths were searched with the potential PET-MAD (PET-MAD-S 1.6, learned from r²SCAN without spin), with D3(BJ) added. From 2 choices of reacting atoms it relaxed 96 poses with the bonds half made, tried to climb from 2 of them to saddles, and drove the bonds from 10 other starts, and found 12 paths, repeats included. 2 of the lowest paths were then tried in DFT. The record gives one that runs downhill from the gas if there is one, and otherwise the lowest, preferring those without side reactions. Each saddle has a negative curvature in DFT, and was followed down on both sides. A lower path, or another reaction altogether, may exist. Any barrier between the gas and the path's start wasn't searched for in DFT. Beside those counts, a second search from 23 new starts, with another learned potential, offered DFT one further path. The path that is given came from it. The lowest product was also sought by a second search, from new starts.", "clusters": "A value “on a cluster” is the slab's in HSE06-D3(BJ), plus the named method's less HSE06-D3(BJ)'s on H16F2Ge4Si5, which is cut from each structure around the reacting atoms, with H on its 12 cut bonds. A gas is its own cluster. Those runs are PySCF's, all-electron and scalar-relativistic (X2C), with density fitting and no counterpoise correction. The functionals are in x2c-TZVPPall with added diffuse functions, and the VV10 and rVV10 terms are evaluated on densities that were converged without them. Whatever the cluster leaves out, such as most of a molecule's binding by dispersion, stays the hybrid's. As a test of the cut, the change from r²SCAN+rVV10 to HSE06-D3(BJ) in the barrier differs by 0.00 eV between cluster and slab, or 0% of that value. In six steps of deposition, ωB97M-V's values on a cluster lay a mean 0.07 eV (6%) from its values on the whole slab in our DFT code, mostly binding more, and 0.19 eV (25%) for one adsorption.", "zero_point_terms": "They are harmonic, from the vibrations of 12 atoms at and around the reacting bonds, with all the others held. DFT's are from central differences of 0.03 Å, which soften the turning of an X–H, so that a free H₂'s or HF's reads up to about 200i cm⁻¹. "}, "known_errors": ["Where 17 saddles from the same search were set against experiments, mostly for small molecules on silicon and metals, r²SCAN+rVV10's energy from the gas was off by 0.38 eV on average (70% of their mean size), and too low in 16. Against seven measured activation energies of eliminations from silanes, halodisilanes and germanes in the gas, r²SCAN+rVV10 with zero-point terms was off by 0.18 eV on average (8%), and missed our mark on the changes between like reactions (0.28 eV off, or about 100% of their mean size). On those molecules ωB97M-V (7%) and CCSD(T) (5%) met our marks. The highest step of one atom's removal didn't predict the measured activation energies of eight whole etches of Si and SiO₂, and missed our mark. Three of those, all by halogens or their atoms, had a stage for which no path to a stable product was found, and the other five were off by 0.8 eV on average (about 80%). These checks, and any counts of repeated searches, are from calculations in our DFT code, another code. The quickest 26 of 28 steps that were searched afresh in both codes had the same sort of outcome, though in one a search found only a part of the path. Their r²SCAN+rVV10 barriers and other energies differed by a mean 0.018 eV (under 2%), and by at most 0.05 eV but for two reaction energies (0.13 and 0.28 eV), whose searches probably found different products. The other 2 weren't compared.", "In a random 44 steps with a whole barrier, a harder search from another seed moved that by a mean 0.04 eV (3%), and lowered no highest saddle by over 0.05 eV, but in two it found only a barrier 0.3 or 0.5 eV (5 or 48%) higher. Of eight with a partial or stray path, it lowered one by 1.05 eV (75% of those barriers' mean). Of 11 with no barrier, it gave a saddle in one. ", "Energies are electronic ones, extrapolated to no smearing, with no zero-point, thermal or entropy terms and no spin–orbit coupling. They hold for this slab and coverage, and the slab's size wasn't varied for this case."], "doubts": ["The alloy is one random arrangement, with each layer half Ge and every dimer Si–Ge, whereas Ge gathers at a real face."], "reacting_bonds": {"mechanism_searched": "The reacting Si atom gains F, and the Ge atom from which it parts gains H.", "site_and_mechanism": "directly", "bonds_to_form": ["Si53–F81", "Ge45–H82"], "bonds_to_break": ["F81–H82", "Si53–Ge45"]}, "outcome": "One saddle was found on the path.", "values": [{"quantity": "barrier", "definition": "The energy of the saddle less that of the path's start.", "eV": {"r²SCAN+rVV10": 1.47, "HSE06-D3(BJ)": 1.63, "rev-vdW-DF2": 1.41, "RPBE": 1.5, "ωB97M-V on a cluster": 1.66}, "agreement": "The slab's 3 methods with dispersion span 0.22 eV, or 15% of r²SCAN+rVV10's value.", "zero_point_term_to_add_eV": {"r²SCAN+rVV10": -0.1}}, {"quantity": "saddle's energy from the gas", "definition": "The energy of the saddle less that of the reactants apart. It's negative where the saddle lies below the gas's level.", "eV": {"r²SCAN+rVV10": 1.09, "HSE06-D3(BJ)": 1.3, "rev-vdW-DF2": 1.06, "RPBE": 1.44, "ωB97M-V on a cluster": 1.32}, "agreement": "The slab's 3 methods with dispersion agree on the sign, and span 0.24 eV, or 22% of r²SCAN+rVV10's value. RPBE, without dispersion, has the same sign as r²SCAN+rVV10.", "zero_point_term_to_add_eV": {"r²SCAN+rVV10": -0.04}}, {"quantity": "reverse barrier", "definition": "The energy of the saddle less that of the path's end.", "eV": {"r²SCAN+rVV10": 1.92, "HSE06-D3(BJ)": 1.93, "rev-vdW-DF2": 1.77, "RPBE": 1.79, "ωB97M-V on a cluster": 2.12}, "agreement": "The slab's 3 methods with dispersion span 0.16 eV, or 8% of r²SCAN+rVV10's value.", "zero_point_term_to_add_eV": {"r²SCAN+rVV10": -0.05}}, {"quantity": "adsorption energy", "definition": "The energy of the path's start less that of the reactants apart. It's negative where the gas binds, before it reacts. Only places near the reacting sites were searched.", "eV": {"r²SCAN+rVV10": -0.38, "HSE06-D3(BJ)": -0.32, "rev-vdW-DF2": -0.34, "RPBE": -0.06, "ωB97M-V on a cluster": -0.34}, "agreement": "The slab's 3 methods with dispersion agree on the sign, and span 0.06 eV, or 16% of r²SCAN+rVV10's value. RPBE, without dispersion, has the same sign as r²SCAN+rVV10.", "zero_point_term_to_add_eV": {"r²SCAN+rVV10": 0.06}}, {"quantity": "reaction energy", "definition": "The energy of the path's end less that of the reactants apart. It's negative where the step releases energy. The product is the minimum in which this path ends, and may not be the lowest.", "eV": {"r²SCAN+rVV10": -0.84, "HSE06-D3(BJ)": -0.62, "rev-vdW-DF2": -0.71, "RPBE": -0.36, "ωB97M-V on a cluster": -0.8}, "agreement": "The slab's 3 methods with dispersion agree on the sign, and span 0.22 eV, or 26% of r²SCAN+rVV10's value. RPBE, without dispersion, has the same sign as r²SCAN+rVV10.", "zero_point_term_to_add_eV": {"r²SCAN+rVV10": 0.01}}], "rate_constants": {"about": "log₁₀ of rates in s⁻¹ over one saddle at one site, by harmonic transition-state theory. Each takes its method's energies, and r²SCAN+rVV10's quantum vibrations of the atoms that the zero-point terms cover, with those under 50 cm⁻¹ raised to that. The spread is that of the methods with dispersion. It isn't the whole error, since tunnelling, other paths, anharmonic motion and the other atoms' entropy are left out. None is given where a barrier is too low for the theory, or from a molecule that the method binds by under 3kT. They haven't been checked against measurements, and aren't rates of growth or etching.", "tables": [{"of": "From the gas over the saddle. It's for a free site and an ideal gas at 1 Torr, and holds while adsorbed molecules mostly desorb again. None is given where they would mostly fill the site.", "rates": [{"celsius": 25, "log10_per_second": {"r²SCAN+rVV10": -14.5, "HSE06-D3(BJ)": -18.1, "rev-vdW-DF2": -14.1, "RPBE": -20.3, "ωB97M-V on a cluster": -18.5}, "spread_in_decades": 4.4}, {"celsius": 250, "log10_per_second": {"r²SCAN+rVV10": -7.0, "HSE06-D3(BJ)": -9.0, "rev-vdW-DF2": -6.7, "RPBE": -10.3, "ωB97M-V on a cluster": -9.2}, "spread_in_decades": 2.5}, {"celsius": 600, "log10_per_second": {"r²SCAN+rVV10": -2.9, "HSE06-D3(BJ)": -4.1, "rev-vdW-DF2": -2.7, "RPBE": -4.9, "ωB97M-V on a cluster": -4.2}, "spread_in_decades": 1.5}]}, {"of": "From the path's start over the saddle. The molecule can desorb instead, so this doesn't rank gases by how readily they react.", "rates": [{"celsius": 25, "log10_per_second": {"r²SCAN+rVV10": -10.9, "HSE06-D3(BJ)": -13.6, "rev-vdW-DF2": -9.9, "RPBE": null, "ωB97M-V on a cluster": -14.2}, "spread_in_decades": 4.3}, {"celsius": 250, "log10_per_second": {"r²SCAN+rVV10": -1.0, "HSE06-D3(BJ)": -2.6, "rev-vdW-DF2": -0.4, "RPBE": null, "ωB97M-V on a cluster": -2.9}, "spread_in_decades": 2.5}, {"celsius": 600, "log10_per_second": {"r²SCAN+rVV10": 4.2, "HSE06-D3(BJ)": 3.3, "rev-vdW-DF2": 4.6, "RPBE": null, "ωB97M-V on a cluster": 3.1}, "spread_in_decades": 1.5}]}, {"of": "Backwards from the path's end over the saddle.", "rates": [{"celsius": 25, "log10_per_second": {"r²SCAN+rVV10": -18.8, "HSE06-D3(BJ)": -18.9, "rev-vdW-DF2": -16.3, "RPBE": -16.6, "ωB97M-V on a cluster": -22.1}, "spread_in_decades": 5.8}, {"celsius": 250, "log10_per_second": {"r²SCAN+rVV10": -5.1, "HSE06-D3(BJ)": -5.1, "rev-vdW-DF2": -3.6, "RPBE": -3.8, "ωB97M-V on a cluster": -7.0}, "spread_in_decades": 3.4}, {"celsius": 600, "log10_per_second": {"r²SCAN+rVV10": 2.3, "HSE06-D3(BJ)": 2.3, "rev-vdW-DF2": 3.2, "RPBE": 3.0, "ωB97M-V on a cluster": 1.1}, "spread_in_decades": 2.1}]}]}, "notes": ["A separate search over sites and conformers found no product of this equation alone that lies more than 0.05 eV below this path's."], "states": {"about": "All of these are r²SCAN+rVV10's, unless a key names another method. An atom's number is its place in the cell, and a bonded neighbour is any atom within about 1.3 times the sum of the covalent radii, which at a saddle can be a mere contact. Energies count from the surface before the step, with any arriving gas far away. An imaginary wavenumber is from DFT's curvature along a direction that the optimiser's model gave, so its size is roughly a lower limit. Stiff vibrations are the harmonic ones above 1300 cm⁻¹, of the atoms around the reacting bonds alone. A slab's gap and edges are those of the whole thin slab at its k-points, surface states and underside included, so they aren't the material's own. Those points omit Γ, so they can overstate even the slab's gap, and serve only to compare states. Where a molecule has no bound empty level, its LUMO is a state of its box. The dipole is the whole cell's, and is positive where its positive end is on top. Bader's charges are left out where their basins were doubtful, and on a slab with covalent bonds between like atoms, where their signs can mislead. Hirshfeld's are on another scale, and are usually several times smaller. ", "in_order": [{"state": "the surface before the step", "is": "a minimum", "lengths_Å": {"Si53–Ge45": 2.39}, "stiff_vibrations_per_cm": [2087, 2091], "bonded_neighbours_Å": {"Ge45": "Si53 2.39, Si37 2.41, Si40 2.44, Ge52 2.45", "Si53": "F80 1.61, Ge46 2.38, Ge45 2.39, Ge50 2.45"}, "hirshfeld_charges_e": {"Ge45": -0.02, "Si53": 0.19}, "gap_eV": {"r²SCAN+rVV10": 1.64, "HSE06-D3(BJ)": 2.03}, "band_edges_from_the_vacuum_eV": {"r²SCAN+rVV10": {"highest_filled": -5.23, "lowest_empty": -3.58}, "HSE06-D3(BJ)": {"highest_filled": -5.44, "lowest_empty": -3.41}}, "dipole_e_Å": -0.11}, {"state": "the arriving gas", "is": "a molecule of HF", "lengths_Å": {"F81–H82": 0.92}, "stiff_vibrations_per_cm": [4055], "bonded_neighbours_Å": {"F81": "H82 0.92", "H82": "F81 0.92"}, "hirshfeld_charges_e": {"F81": -0.22, "H82": 0.22}, "homo_lumo_gap_eV": {"r²SCAN+rVV10": 9.72, "HSE06-D3(BJ)": 10.73}}, {"state": "the path's start", "is": "a minimum", "energy_eV": -0.38, "lengths_Å": {"Si53–F81": 3.5, "Ge45–H82": 3.25, "F81–H82": 0.94, "Si53–Ge45": 2.38}, "stiff_vibrations_per_cm": [2090, 2097, 3743], "bonded_neighbours_Å": {"Ge45": "Si53 2.38, Si37 2.40, Si40 2.43, Ge52 2.45", "Si53": "F80 1.65, Ge46 2.38, Ge45 2.38, Ge50 2.45", "F81": "H82 0.94", "H82": "F81 0.94"}, "hirshfeld_charges_e": {"Ge45": -0.02, "Si53": 0.18, "F81": -0.19, "H82": 0.15}, "gap_eV": {"r²SCAN+rVV10": 1.63, "HSE06-D3(BJ)": 2.02}, "dipole_e_Å": -0.08}, {"state": "the saddle", "is": "a saddle", "energy_eV": 1.09, "lengths_Å": {"Si53–F81": 1.94, "Ge45–H82": 1.94, "F81–H82": 1.06, "Si53–Ge45": 2.82}, "angles_deg": {"H82–F81–Si53": 83, "Ge45–Si53–F81": 74, "F81–H82–Ge45": 156, "Si53–Ge45–H82": 48}, "imaginary_wavenumber_per_cm": 393, "stiff_vibrations_per_cm": [1864, 2067, 2093], "bonded_neighbours_Å": {"Ge45": "H82 1.94, Si37 2.40, Si40 2.45, Si53 2.82, Ge52 2.47", "Si53": "F80 1.63, F81 1.94, Ge46 2.38, Ge50 2.45, Ge45 2.82", "F81": "H82 1.06, Si53 1.94", "H82": "F81 1.06, Ge45 1.94"}, "hirshfeld_charges_e": {"Ge45": -0.05, "Si53": 0.25, "F81": -0.09, "H82": 0.09}, "gap_eV": {"r²SCAN+rVV10": 1.6, "HSE06-D3(BJ)": 1.97}, "dipole_e_Å": -0.13}, {"state": "the path's end", "is": "a minimum", "energy_eV": -0.84, "lengths_Å": {"Si53–F81": 1.6, "Ge45–H82": 1.54, "F81–H82": 2.3, "Si53–Ge45": 3.58}, "stiff_vibrations_per_cm": [2017, 2082, 2103], "bonded_neighbours_Å": {"Ge45": "H82 1.54, Si37 2.38, Si40 2.40, Ge52 2.44", "Si53": "F81 1.60, F80 1.61, Ge50 2.43, Ge46 2.44", "F81": "Si53 1.60", "H82": "Ge45 1.54"}, "hirshfeld_charges_e": {"Ge45": 0.04, "Si53": 0.33, "F81": -0.19, "H82": -0.08}, "gap_eV": {"r²SCAN+rVV10": 1.75, "HSE06-D3(BJ)": 2.15}, "dipole_e_Å": -0.21}]}, "structures": {"about": "Positions in Å of the reacting groups and the atoms that hold them, with the vacuum along +z. The minima and saddles are r²SCAN+rVV10's. The slab is periodic in its plane, so two bonded atoms may be printed a cell apart.", "the path's start": "Si37 8.27 5.55 12.36; Si40 11.11 2.76 12.59; Ge45 9.62 4.22 13.84; Ge46 12.38 6.99 13.94; Ge50 8.78 7.80 15.13; Ge52 7.78 3.33 15.18; Si53 10.50 6.06 15.07; F80 10.86 5.56 16.60; F81 11.18 2.94 16.52; H82 11.09 3.85 16.72", "the saddle": "Si37 8.31 5.57 12.41; Si40 11.08 2.77 12.58; Ge45 9.68 4.29 13.90; Ge46 12.39 7.01 13.93; Ge50 8.68 7.86 15.16; Ge52 7.77 3.33 15.13; Si53 10.65 6.44 15.45; F80 11.14 7.19 16.81; F81 10.88 4.84 16.52; H82 10.49 4.37 15.66", "the path's end": "Si37 8.28 5.56 12.34; Si40 11.11 2.70 12.51; Ge45 9.59 4.12 13.71; Ge46 12.37 7.03 14.08; Ge50 8.67 7.94 15.19; Ge52 7.81 3.34 15.18; Si53 10.70 6.77 15.84; F80 11.23 7.80 16.97; F81 10.57 5.43 16.70; H82 10.55 5.10 14.42"}, "run_times": ["search for the step's paths with the learned potential PET-MAD and D3(BJ) (82 atoms): 796 s on 16 vCPUs (Intel Xeon).", "starts for a second search with the learned potential PET-MAD and D3(BJ) (82 atoms): 230 s on 8 vCPUs (AMD EPYC).", "searches for saddles and their ends with a learned potential, and not DFT (82 atoms): 38 s on one shared H100.", "single points on a second search's paths with the learned potential PET-MAD and D3(BJ) (82 atoms): 24 s on 4 vCPUs (AMD EPYC).", "search for the lowest product with the learned potential PET-MAD and D3(BJ) (82 atoms): 230 s on 16 vCPUs (AMD EPYC).", "first guesses at the step's saddles with the learned potential PET-MAD and D3(BJ) (82 atoms): 240 s on 16 vCPUs (Intel Xeon).", "relaxations with a learned potential, and not DFT (82 atoms): 23 s on one shared H100.", "checks of the proposed structures with the learned potential PET-MAD and D3(BJ) (82 atoms): 12 s on 8 vCPUs (AMD EPYC).", "single points of a molecule or a capped cluster in HSE06-D3(BJ), ωB97M-V, r²SCAN+rVV10, in a triple-zeta basis, in PySCF, 4 runs (25 to 27 atoms): 260 to 366 s each on 16 vCPUs (AMD EPYC).", "single points of a molecule or a capped cluster in HSE06-D3(BJ), ωB97M-V, r²SCAN+rVV10, in a triple-zeta basis, in PySCF (2 atoms): 10 s on 8 vCPUs (AMD EPYC)."]}